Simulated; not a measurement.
{"material": "amorphous Al₇₃Hf₂₇ oxynitride with 17% N", "nominal_atomic_percent": {"Al": 29.12, "Hf": 10.77, "N": 10.22, "O": 49.89}, "how_its_cells_were_made": "The learned potential PET-MAD-S 1.6 cooled 6 melts of about 98 atoms (starting temperature 3900 to 4400 K) at 86 to 97 K/ps, with its pressure corrected to DFT's, to 45% of their starting temperature, and then to 300 K in a few ps. VASP, in r²SCAN+rVV10 without spin, then relaxed each glass's atoms and volume at 0 K. Springs kept the hot anions from pairing. So fast a quench leaves more disorder than a real glass has, and the composition may really crystallise or unmix.", "cell": "Number 5 of 6. One cell's values scatter about the glass's.", "atoms_in_the_cell": {"Al": 28, "Hf": 11, "N": 10, "O": 49}, "structure": {"method": "A learned potential's quench, last relaxed in r²SCAN+rVV10 by our DFT code.", "cubic_cell_side_angstrom": 10.462, "positions_angstrom": {"Al": [[0.44, 6.41, 10.39], [1.75, 3.76, 1.14], [3.42, 0.89, 2.5], [5.99, 9.95, 3.72], [5.22, 6.82, 4.95], [6.9, 7.46, 2.48], [4.69, 6.83, 8.81], [8.3, 0.91, 9.5], [8.97, 0.81, 4.41], [2.43, 4.99, 5.8], [7.29, 2.93, 1.79], [0.73, 7.56, 5.31], [8.32, 10.14, 1.97], [2.16, 4.63, 8.67], [5.28, 0.52, 10.39], [8.27, 5.42, 1.55], [2.26, 6.52, 2.47], [8.49, 6.42, 4.82], [7.2, 6.37, 7.46], [5.09, 9.32, 6.48], [10.17, 1.66, 1.3], [2.89, 3.56, 3.57], [5.04, 5.04, 2.44], [3.57, 8.82, 0.36], [10.1, 3.84, 3.68], [2.33, 10.45, 5.51], [8.91, 3.61, 6.1], [10.39, 1.2, 7.07]], "Hf": [[2.25, 7.87, 7.78], [0.99, 9.08, 2.59], [5.74, 2.35, 4.69], [8.55, 9.13, 7.02], [6.41, 3.6, 7.72], [4.37, 3.14, 0.14], [10.06, 6.24, 7.58], [7.05, 8.37, 10.15], [9.11, 3.92, 9.42], [3.59, 1.98, 7.49], [0.33, 9.42, 9.93]], "N": [[6.8, 9.23, 2.26], [9.4, 7.64, 5.86], [7.92, 7.72, 8.43], [0.36, 7.72, 8.77], [1.1, 7.37, 3.59], [8.31, 4.88, 7.65], [3.07, 2.66, 1.98], [5.07, 8.12, 10.06], [1.38, 6.33, 6.54], [0.42, 4.98, 8.98]], "O": [[3.37, 5.2, 2.97], [5.89, 1.95, 0.85], [6.76, 10.42, 9.65], [1.66, 8.93, 6.06], [9.62, 10.04, 3.21], [2.36, 9.18, 9.52], [4.34, 8.01, 7.4], [0.28, 8.03, 0.92], [4.04, 10.37, 1.12], [4.83, 0.79, 3.57], [9.47, 4.96, 5.07], [8.45, 1.47, 1.95], [8.57, 4.08, 2.7], [2.8, 8.07, 1.75], [5.41, 2.1, 6.72], [2.39, 3.46, 9.99], [1.43, 4.16, 4.37], [2.22, 0.05, 3.68], [0.82, 0.28, 1.1], [9.64, 2.03, 10.14], [7.18, 3.4, 5.74], [3.95, 5.81, 5.49], [3.82, 2.93, 4.87], [3.02, 6.22, 8.86], [9.57, 0.16, 5.91], [4.85, 4.9, 0.74], [1.56, 5.56, 1.13], [5.79, 5.67, 8.14], [6.86, 6.53, 5.68], [4.11, 1.16, 9.24], [9.8, 2.77, 7.37], [0.38, 3.1, 2.05], [7.18, 0.73, 4.34], [4.63, 3.51, 8.65], [9.61, 0.07, 8.4], [2.55, 3.81, 7.16], [8.33, 6.67, 3.11], [9.45, 5.58, 0.34], [7.54, 2.38, 8.76], [7.58, 4.03, 0.43], [9.57, 2.44, 4.65], [6.76, 9.71, 6.7], [5.23, 8.66, 4.79], [3.89, 0.12, 6.33], [1.65, 1.14, 6.73], [8.83, 9.83, 0.28], [7.19, 6.75, 0.92], [5.61, 6.51, 3.22], [5.98, 3.58, 3.0]]}}, "density": {"method": "The volume that VASP's r²SCAN+rVV10 gave after the learned potential's quench.", "known_error": "It was 4% from the measured density (root mean square) in 45 oxide glasses and dense films.", "g_per_cm3": 5.28}, "thermal_conductivity": {"method": "Calculated by the harmonic theory of Allen and Feldman, in r²SCAN+rVV10 without spin, by our plane-wave PAW DFT code. That relaxed the cell's atoms again at its volume, to 0.003 eV/Å, and found its force constants by perturbation theory, at 500 eV and Γ. They were interpolated to 4×4×4 wavevectors, with the long-ranged forces of the Born charges. A mode's diffusivity sums its couplings to the others by the heat flux, and we gave that sum's delta function a Gaussian's standard deviation of 1.4 meV, which is four spacings of the lower half of the modes. The modes have Bose–Einstein statistics, and the structure is frozen at every temperature. Anharmonicity, the long free paths of sound waves, any electrons' heat and a film's interfaces are left out.", "known_error": "It usually reads low, and it failed its check on films. For about 55 bulk oxide glasses at room temperature, it gave a median 0.8 of the measured value, and 0.65 to 1.1 for eight in ten. About a quarter of those were measured as diffusivities, which we multiplied by our own heat capacities. For 19 oxide and nitride films the median was 0.8 too, but that range was 0.5 to 1.6, and it predicted the changes between one laboratory's films no better than assuming none. In–Zn and In–Ga–Zn oxides read 0.45 to 0.75, and no oxide of Hf or Zr could be checked. Other temperatures are nearly unchecked, and the cold values can be much lower still, as Si₃N₄'s was at 100 K.", "at_300_k_w_per_m_k": 0.962, "along_x_y_and_z_at_300_k_w_per_m_k": [0.983, 0.984, 0.919], "by_temperature_w_per_m_k": {"100 K": 0.374, "150 K": 0.583, "200 K": 0.747, "250 K": 0.87, "300 K": 0.962, "400 K": 1.08, "500 K": 1.15, "600 K": 1.2}}, "dielectric_response": {"method": "Perturbation theory in r²SCAN+rVV10 by our DFT code, on a shifted 2×2×2 mesh, with the ions' part from the harmonic modes at Γ. One soft mode can dominate that part in a cell.", "known_error": "These weren't themselves checked against measurements. In 356 oxide cells both constants were a median 2% above those of a method in VASP, whose static constant erred by about 25% against measured oxides. That one was 1.6 to 1.8 times too high for five of nine films with much La or Zr, and only 0.4 to 0.6 of the four highest measured constants, those of Nb₂O₅, SrTa₂O₆, LaLuO₃ and a bismuth borate.", "electronic_dielectric_constant": 3.58, "static_dielectric_constant": 10.5, "mean_born_charges_e": {"Al": 2.82, "Hf": 4.41, "N": -2.58, "O": -2.08}}, "run_times": ["r²SCAN+rVV10 relaxation, perturbation theory with a field and Allen–Feldman sums in our DFT code (98 atoms): 448 s on 16 vCPUs (AMD EPYC)."]}